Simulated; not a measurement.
{"formula": "Ca(NH3)2Cl2", "space_group": "Imma", "property": "spin–orbit splittings at the band edges", "method": {"name": "r²SCAN with spin–orbit coupling", "program": "dft", "known_error": "In our tests on 11 semiconductors with no atom heavier than tellurium, r²SCAN's split-off energies were typically 5% under the measured ones (in Carrier and Wei, arXiv:cond-mat/0403409), while its gaps are usually too narrow, and its spin splittings have had only one test against measurement (Sakano et al., arXiv:1205.3005)."}, "notes": ["The bands, and so the gap, were made self-consistent with spin–orbit coupling, with no atom moved.", "The crystal has an inversion, which with time reversal keeps every level twofold, so no band's spins are split.", "The remaining notes are on the crystal's structure and ground state.", "The gap in r²SCAN+rVV10 is typically 20 to 30% too narrow, by our tests."], "values": {"r²SCAN_gap_without_the_coupling_eV": 5.62, "r²SCAN_gap_with_the_coupling_eV": 5.62, "valence_top_at": "Γ", "conduction_bottom_at": "Γ", "valence_spin_splitting_meV": 0, "valence_spin_splitting_coefficient_α_eV_Å": 0, "conduction_spin_splitting_meV": 0, "conduction_spin_splitting_coefficient_α_eV_Å": 0}, "structure": {"cell": {"a": 7.99, "b": 8.587, "c": 8.306}, "sites": [["Ca", "4e", 0, 0.25, 0.2411], ["N", "8h", 0, 0.0371, 0.7674], ["H", "8h", 0, 0.0889, 0.6572], ["H", "16j", 0.101, 0.0817, 0.8266], ["Cl", "8i", 0.24, 0.25, 0.4747]], "relaxed_in": "r²SCAN+rVV10", "starting_structure": "a guess, made by putting other elements into another crystal's structure, and relaxing or resizing it with learned potentials"}, "ground_state": {"method": "r²SCAN+rVV10", "program": "dft", "energy_above_hull_meV_per_atom": 0, "magnetic_order": "none"}, "notes_on_the_results": {"notes": ["Without the coupling, neither edge is a threefold level that lies clear of the other bands, so no split-off energy is given."]}, "run_times": {"this_property": ["r²SCAN single point (22 atoms, 32 k-points): 15 s on 4 vCPUs (Intel Xeon).", "r²SCAN single point (22 atoms, 192 k-points): 6 s on 16 vCPUs (Intel Xeon).", "r²SCAN single point with band energies (22 atoms, 32 k-points, bands at 54 k-points): 7 s on 16 vCPUs (AMD EPYC).", "r²SCAN single point with band energies (22 atoms, 32 k-points, bands at 4 k-points): 7 s on 4 vCPUs (AMD EPYC).", "r²SCAN+SOC single point with band energies (22 atoms, 32 k-points, with a search for the band edges over many further k-points): 10 s on 16 vCPUs (AMD EPYC).", "Together these used 7.6 vCPU-minutes."]}}